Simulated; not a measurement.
{"formula": "PtO2", "space_group": "P4_2/mnm", "property": "relaxed structure and formation energy", "method": {"name": "r²SCAN", "program": "our DFT code", "known_error": "On oxides and halides in our tests, it missed measured formation enthalpies by 0.07 eV per atom and volumes by 1% on average. Its competing phases and elements may have used any of our builds. Put on one zero, their energies agreed within 0.13 meV per atom in nine of ten, but about one magnetic run in fifty ended in another state."}, "notes": ["A learned potential took the relaxation's first steps, and DFT finished it. No distortion of lower symmetry was looked for, except any that an order of spins or orbitals brings, so the crystal may be unstable against one.", "The values with spin–orbit coupling rest on a further run, with no atom moved. All the others leave it out. In our tests on six compounds, our DFT code and VASP differed by 0.01 eV per atom on average in the coupling's effect on the formation energy.", "The hull is built from a list of measured and predicted phases of these elements, in the same method. Most of those were relaxed by a learned potential and then loosely by DFT, which in a few left the potential's cell as it was.", "In our tests the cohesive energies of 22 transition metals missed by 0.4 eV per atom on average, and a compound carries its elements' errors in proportion.", "The states at the Fermi level are averaged over about 0.1 eV.", "The formation energy is relative to fcc Pt and O₂ molecules.", "A real form can lie above another if it is made at high pressure or temperature. DFT can also misrank two forms, as r²SCAN puts rutile above anatase, and hcp Co above bcc."], "structure": {"cell": {"a": 4.537, "c": 3.175}, "sites": [["Pt", "2a", 0, 0, 0], ["O", "4f", 0.3091, 0.3091, 0]], "relaxed_in": "r²SCAN", "before_relaxation": {"source": "a calculated one from the Materials Project", "space_group": "P4_2/mnm", "cell": {"a": 4.596, "c": 3.25}, "sites": [["Pt", "2a", 0, 0, 0], ["O", "4f", 0.3096, 0.3096, 0]]}}, "values": {"formation_energy_eV_per_atom": -0.587, "energy_above_hull_meV_per_atom": 38, "cohesive_energy_eV_per_atom": 4.37, "band_gap_eV": 0.0, "states_at_fermi_level_per_eV_per_atom": 0.27, "unenhanced_sommerfeld_coefficient_mJ_per_K2_per_mol_of_atoms": 0.65, "density_g_per_cm3": 11.54, "volume_Å3_per_atom": 10.89, "magnetic_order": "none", "formation_energy_with_spin_orbit_eV_per_atom": -0.621, "band_gap_with_spin_orbit_eV": 0.0, "states_at_fermi_level_with_spin_orbit_per_eV_per_atom": 0.2, "dimensions_of_bonding": 3, "is_polar": false, "nearest_neighbours_Å": {"Pt–O": 1.98}, "neighbours": {"Pt": "6 O (2 at 1.98 and 4 at 2.00 Å) [PtO₆ octahedron, angles 75 to 105°]", "O": "3 Pt (1 at 1.98 and 2 at 2.00 Å)"}, "shortest_distances_of_other_pairs_Å": {"Pt–Pt": 3.17}, "lowest_mixture_of_other_formulas": [{"formula": "Pt3O4", "space_group": "Pm-3n", "share_of_atoms": 0.778, "formation_energy_eV_per_atom": -0.575, "structure_is_from": "the Materials Project"}, {"formula": "O2", "space_group": "C2/m", "share_of_atoms": 0.222, "formation_energy_eV_per_atom": -0.028, "structure_is_from": "the Materials Project"}], "energy_above_that_mixture_meV_per_atom": -133}, "measured": ["Measured on PtO2 (P-3m1): band gap 1.3 eV (film, optical).", "Measured on PtO2 (P-3m1): band gap 1.8 eV (nanostructure, quoted from Jin et al.).", "Measured on PtO2 (P-3m1): density 10.2 g/cm³.", "Measured on PtO2 (phase not stated): density 10200 kg/m³ (298 K).", "Measured on PtO2 (phase not stated): formation enthalpy -133.3 kJ/mol.", "Measured on PtO2 (phase not stated): formation enthalpy -134 kJ/mol (298 K)."], "notes_on_the_results": {"notes": ["Through its 6 O, Pt shares edges with 2 Pt, and corners with 8 Pt (Pt–O–Pt 128°).", "The crystal lies 38 meV per atom above another structure of this formula, a measured one (COD 1530633) in space group Pnnm. That structure has a formation energy of −0.625 eV per atom and 10.7 Å³ per atom, and is listed with 6 atoms in its primitive cell. On its own mesh of k-points, that structure's gap is 0.9 eV in r²SCAN (a full calculation, which looks between those k-points, may find it up to 1 eV narrower, or closed).", "The relaxed crystal is itself among the listed phases, one from the Materials Project, and the Materials Project or the COD lists a sample in its space group.", "No lower state came from starting with parallel or opposed spins.", "It has no gap, as the valence and conduction bands overlap, by at least 0.24 eV.", "With spin–orbit coupling it has no gap, as the valence and conduction bands overlap by at least 0.12 eV. Without it there is none, as they overlap by at least 0.24 eV. The two overlaps come from different k-points, so a change in them needn't all be the coupling's."]}, "run_times": {"relaxation_and_ground_state": ["The learned potential PET-MAD, first guess at the structure, which DFT may not use (6 atoms): 16 s on 4 vCPUs (AMD EPYC).", "Our DFT code, r²SCAN single point, 12 runs: from 5 s (6 atoms, 300 k-points, light settings) to 16 s (12 atoms, 160 k-points, spin-polarised, light settings) on 4 vCPUs (AMD EPYC), summing to 97 s.", "Our DFT code, r²SCAN relaxation (6 atoms, 512 k-points, 6 steps): 7 s on 4 vCPUs (AMD EPYC).", "Our DFT code, r²SCAN single point with band energies, 3 runs (6 atoms, 648 k-points): from 6 s (bands at 29 k-points) to 10 s (bands at 301 k-points) on 4 vCPUs (AMD EPYC), summing to 23 s.", "Our DFT code, r²SCAN single point with band energies (6 atoms, 648 k-points, bands at 955 k-points): 7 s on 16 vCPUs (AMD EPYC).", "Our DFT code, r²SCAN single point with density of states (6 atoms, 441 k-points, 3,528-point k-mesh for the density of states): 8 s on 4 vCPUs (AMD EPYC).", "Our DFT code, r²SCAN+SOC single point with density of states (6 atoms, 441 k-points, 3,528-point k-mesh for the density of states): 9 s on 16 vCPUs (AMD EPYC).", "Our DFT code, r²SCAN+SOC single point with band energies (6 atoms, 441 k-points, bands at 14 k-points): 9 s on 4 vCPUs (AMD EPYC).", "Together these used 15 vCPU-minutes."]}}